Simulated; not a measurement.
{"material": "amorphous Si₉₀B₁₀ oxynitride with 5% N", "nominal_atomic_percent": {"B": 3.45, "N": 3.28, "O": 62.27, "Si": 31.01}, "how_its_cells_were_made": "The learned potential PET-MAD-S 1.6 cooled 6 melts of about 100 atoms (starting temperature 4400 to 4500 K) at 120 K/ps, with its pressure corrected to DFT's, to 45% of their starting temperature, and then to 300 K in a few ps. VASP, in r²SCAN+rVV10 without spin, then relaxed each glass's atoms and volume at 0 K. Springs kept the hot anions from pairing. So fast a quench leaves more disorder than a real glass has, and the composition may really crystallise or unmix.", "cell": "Number 2 of 6. One cell's values scatter about the glass's.", "atoms_in_the_cell": {"B": 4, "N": 4, "O": 62, "Si": 31}, "structure": {"method": "A learned potential's quench, last relaxed in r²SCAN+rVV10 by our DFT code.", "cubic_cell_side_angstrom": 11.082, "positions_angstrom": {"B": [[9.83, 8.55, 2.44], [1.54, 10.23, 4.39], [7.24, 0.41, 9.95], [2.68, 2.01, 10.01]], "N": [[5.9, 6.68, 3.98], [4.09, 2.49, 5.4], [4.24, 4.23, 7.15], [10.75, 4.88, 3.95]], "O": [[8.35, 6.12, 5.42], [2.55, 8.58, 1.23], [5.91, 0.25, 9.75], [9.27, 0.64, 2.16], [2.91, 3.01, 9.15], [1.64, 3.95, 5.81], [7.2, 10.94, 6.7], [1.16, 0.44, 4.09], [3.68, 1.3, 10.62], [6.06, 2.12, 7.49], [3.4, 7.17, 3.19], [2.41, 7.81, 9.79], [4.88, 7.69, 8.65], [10.49, 5.01, 6.57], [7.23, 8.72, 8.22], [1.59, 7.6, 7.27], [7.82, 0.06, 0.04], [1.07, 5.44, 2.1], [9.12, 7.03, 10.62], [3.67, 5.0, 4.53], [2.61, 5.55, 8.68], [4.92, 0.34, 3.89], [9.2, 8.91, 1.25], [1.03, 9.54, 5.47], [10.32, 7.67, 6.19], [7.23, 4.72, 2.94], [1.38, 1.69, 10.26], [7.33, 4.22, 0.08], [8.52, 2.1, 6.65], [1.44, 0.43, 1.51], [7.46, 8.57, 5.51], [6.43, 3.83, 5.45], [8.95, 6.4, 8.05], [4.86, 9.18, 2.54], [2.49, 9.64, 3.6], [5.66, 2.7, 3.2], [3.8, 7.22, 5.86], [5.34, 0.29, 1.28], [7.19, 10.42, 3.06], [1.56, 10.13, 10.37], [7.63, 7.05, 1.81], [9.11, 0.39, 4.74], [10.61, 2.59, 5.3], [4.12, 9.73, 10.61], [0.58, 2.67, 2.52], [10.44, 0.15, 10.94], [9.59, 4.57, 9.89], [6.92, 8.51, 10.75], [6.68, 6.27, 9.74], [3.05, 1.98, 2.96], [9.06, 2.31, 0.1], [5.22, 9.22, 6.63], [9.67, 9.4, 3.48], [1.19, 7.04, 4.61], [4.84, 4.52, 9.93], [10.57, 7.42, 2.58], [9.81, 4.33, 1.42], [8.26, 2.68, 4.04], [7.98, 0.96, 8.94], [6.12, 6.69, 6.65], [0.21, 6.49, 9.24], [5.53, 5.76, 1.14]], "Si": [[1.68, 6.86, 8.73], [9.16, 0.79, 0.56], [6.06, 5.17, 10.77], [7.43, 1.26, 7.46], [3.24, 3.97, 5.72], [8.76, 10.75, 3.35], [0.8, 7.99, 5.89], [4.75, 0.12, 10.87], [4.86, 7.68, 7.01], [0.0, 4.18, 2.4], [3.33, 8.67, 2.63], [5.34, 3.11, 6.44], [6.83, 9.4, 6.77], [5.63, 10.6, 2.68], [8.18, 7.88, 0.52], [4.4, 1.87, 3.85], [4.21, 6.52, 4.42], [0.93, 0.35, 11.06], [2.66, 9.04, 10.77], [6.51, 6.08, 2.44], [0.07, 4.11, 5.4], [9.14, 1.94, 5.18], [0.42, 6.34, 3.35], [1.55, 1.39, 2.8], [8.93, 3.89, 0.12], [9.74, 6.12, 9.45], [6.88, 3.5, 3.91], [3.7, 4.36, 8.76], [9.52, 6.31, 6.55], [6.99, 7.0, 5.31], [6.41, 7.83, 9.33]]}}, "density": {"method": "The volume that VASP's r²SCAN+rVV10 gave after the learned potential's quench.", "known_error": "It was 4% from the measured density (root mean square) in 45 oxide glasses and dense films.", "g_per_cm3": 2.39}, "thermal_conductivity": {"method": "Calculated by the harmonic theory of Allen and Feldman, in r²SCAN+rVV10 without spin, by our plane-wave PAW DFT code. That relaxed the cell's atoms again at its volume, to 0.003 eV/Å, and found its force constants by perturbation theory, at 500 eV and Γ. They were interpolated to 4×4×4 wavevectors, with the long-ranged forces of the Born charges. A mode's diffusivity sums its couplings to the others by the heat flux, and we gave that sum's delta function a Gaussian's standard deviation of 1.6 meV, which is four spacings of the lower half of the modes. The modes have Bose–Einstein statistics, and the structure is frozen at every temperature. Anharmonicity, the long free paths of sound waves, any electrons' heat and a film's interfaces are left out.", "known_error": "It usually reads low, and it failed its check on films. For about 55 bulk oxide glasses at room temperature, it gave a median 0.8 of the measured value, and 0.65 to 1.1 for eight in ten. About a quarter of those were measured as diffusivities, which we multiplied by our own heat capacities. For 19 oxide and nitride films the median was 0.8 too, but that range was 0.5 to 1.6, and it predicted the changes between one laboratory's films no better than assuming none. In–Zn and In–Ga–Zn oxides read 0.45 to 0.75, and no oxide of Hf or Zr could be checked. Other temperatures are nearly unchecked, and the cold values can be much lower still, as Si₃N₄'s was at 100 K.", "at_300_k_w_per_m_k": 0.961, "along_x_y_and_z_at_300_k_w_per_m_k": [0.998, 0.925, 0.959], "by_temperature_w_per_m_k": {"100 K": 0.454, "150 K": 0.646, "200 K": 0.783, "250 K": 0.884, "300 K": 0.961, "400 K": 1.07, "500 K": 1.13, "600 K": 1.18}}, "dielectric_response": {"method": "Perturbation theory in r²SCAN+rVV10 by our DFT code, on a shifted 2×2×2 mesh, with the ions' part from the harmonic modes at Γ. One soft mode can dominate that part in a cell.", "known_error": "These weren't themselves checked against measurements. In 356 oxide cells both constants were a median 2% above those of a method in VASP, whose static constant erred by about 25% against measured oxides. That one was 1.6 to 1.8 times too high for five of nine films with much La or Zr, and only 0.4 to 0.6 of the four highest measured constants, those of Nb₂O₅, SrTa₂O₆, LaLuO₃ and a bismuth borate.", "electronic_dielectric_constant": 2.32, "static_dielectric_constant": 4.18, "mean_born_charges_e": {"B": 2.28, "N": -1.9, "O": -1.64, "Si": 3.24}}, "run_times": ["r²SCAN+rVV10 relaxation, perturbation theory with a field and Allen–Feldman sums in our DFT code (101 atoms): 405 s on 16 vCPUs (AMD EPYC)."]}